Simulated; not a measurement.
{"formula": "Ca3Ag2In4", "space_group": "C2/m", "property": "plasma frequency and Fermi velocity", "method": {"name": "r²SCAN", "program": "The DFT code and BoltzTraP2 26.3.1", "known_error": "In our tests on 28 metals, its plasma frequencies missed the measured ones by 13% in the median and were mostly too high, most of all in the magnets Fe and FeSn, at 1.7 and 2.6 times the measured."}, "notes": ["BoltzTraP2 interpolated the bands from 713 irreducible k-points. The sums over the Fermi surface are at 300 K, without spin–orbit coupling. The plasma frequency is Drude's, unscreened. All electrons are taken to have one mean free path λ, which isn't calculated. Correlations that make electrons heavier are left out."], "structure": {"cell": {"a": 11.287, "b": 4.837, "c": 9.3, "beta": 115.08}, "sites": [["Ca", "2a", 0, 0, 0], ["Ca", "4i", 0.3199, 0, 0.3569], ["Ag", "4i", 0.409, 0, 0.738], ["In", "4i", 0.0228, 0, 0.3591], ["In", "4i", 0.2619, 0, 0.9189]], "relaxed_in": "r²SCAN", "starting_structure": "a calculated one from the Alexandria database"}, "values": {"plasma_frequency_eV": 3.69, "rms_fermi_velocity_1e5_m_per_s": 6.01, "resistivity_times_mean_free_path_1e-16_ohm_m2": 23.4, "lowest_plasma_frequency_eV": 2.94, "highest_plasma_frequency_eV": 4.17, "resistivity_times_mean_free_path_along_best_axis_1e-16_ohm_m2": 17.6, "resistivity_times_mean_free_path_along_worst_axis_1e-16_ohm_m2": 37.6}, "ground_state": {"method": "r²SCAN", "program": "dft", "energy_above_hull_meV_per_atom": 2, "magnetic_order": "none"}, "notes_on_the_results": {"notes": ["The plasma frequency is 4.17 eV along b, 3.83 normal to the ab plane and 2.94 along a, with a root mean square of 3.69. On their own k-mesh, these sums have 0.37 states per eV and atom at the Fermi level.", "The resistivity times λ is 17.6 × 10⁻¹⁶ Ω m² along b, 22.2 normal to the ab plane and 37.6 along a, with a harmonic mean of 23.4."]}, "run_times": {"this_property": ["r²SCAN single point with band energies, 5 runs (9 atoms, 192 k-points): from 12 s (bands at 270 k-points) to 31 s (bands at 320 k-points) on 16 vCPUs (AMD EPYC), summing to 1.7 min.", "BoltzTraP2, band interpolation and Boltzmann transport, 3 runs (9 atoms, 5 bands): from 4 s (104 irreducible k-points) to 7 s (713 irreducible k-points) on 4 vCPUs (AMD EPYC), summing to 17 s.", "Together these used 29 vCPU-minutes."]}}